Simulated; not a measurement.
{"formula": "MnTi2S6", "space_group": "P-3m1", "property": "dielectric response", "method": {"name": "r²SCAN+U+rVV10 (U = 1.7 eV on Mn and 1.4 eV on Ti) finite displacements for the vibrations and the Born charges, by forces and Berry phases, and HSE06 perturbation theory for the electronic permittivity, at 0 K, in its magnetic order", "program": "dft", "known_error": "In our tests of this method on magnetic insulators in which HSE06 gave a value, most of them with a U, the electronic permittivity was typically 5% from the measured one (12 crystals, whose mean errors reached 10%), and the static one typically 7% (15, many measured at room temperature, whose mean errors reached 21%), but no tested crystal was made of layers or chains."}, "notes": ["Perturbation theory here doesn't take r²SCAN with spin, so the electronic permittivity is HSE06's, on the same structure.", "The indices and the reflectance, at normal incidence, hold well below the gap and above the vibrations, and the polarisability is by Clausius and Mossotti's relation. A single permittivity is a mean over directions, and the single index and the reflectance follow from the mean electronic permittivity. The principal indices are listed lowest first, and the birefringence is their spread.", "Tensors have x along a and y in the plane of a and b, and a Born tensor is that of the atom at its site's listed position, with a row for each direction of the field. An element's sites are numbered in the structure's order.", "The listed frequencies are harmonic, at Γ and transverse, with each degenerate set given once. Stability away from Γ wasn't calculated.", "The remaining notes are on the crystal's structure and ground state.", "r²SCAN+rVV10 can choose the wrong magnetic order, or give one to a crystal that really has none."], "caution": "Some of these results are doubtful; see the notes after them.", "values": {"static_permittivity": 42.7, "electronic_permittivity": 13.0, "ionic_permittivity": 29.7, "refractive_index": 3.6, "principal_refractive_indices": [2.542, 4.032, 4.032], "birefringence": 1.49, "reflectance_below_the_gap": 0.32, "electronic_polarisability_Å3_per_formula_unit": 33.3, "static_permittivity_tensor": [[60.5, 0, 0], [0, 60.5, 0], [0, 0, 6.96]], "electronic_permittivity_tensor": [[16.3, 0, 0], [0, 16.3, 0], [0, 0, 6.46]], "born_charges_e": [{"site": "Mn", "mean": 2.87, "tensor": [[4.15, 0, 0], [0, 4.15, 0], [0, 0, 0.32]]}, {"site": "Ti", "mean": 5.64, "tensor": [[7.51, 0, 0], [0, 7.51, 0], [0, 0, 1.89]]}, {"site": "S1", "mean": -1.37, "tensor": [[-2.0, 0, 0], [0, -2.0, 0], [0, 0, -0.11]]}, {"site": "S2", "mean": -2.84, "tensor": [[-3.77, 0, 0], [0, -3.77, 0], [0, 0, -0.96]]}, {"site": "S3", "mean": -2.86, "tensor": [[-3.81, 0, 0], [0, -3.81, 0], [0, 0, -0.96]]}], "infrared_active_frequencies_cm-1": [29, 53, 166, 249, 311, 334, 382, 394], "permittivity_that_each_adds": [0.01, 0.0, 28.5, 0.0, 1.03, 0.0, 0.02, 0.15], "other_optical_frequencies_cm-1": [31, 56, 170, 250, 252, 304, 339, 409], "highest_polar_longitudinal_frequency_cm-1": 408}, "structure": {"cell": {"a": 3.395, "c": 17.052}, "sites": [["Mn", "1a", 0, 0, 0], ["Ti", "2c", 0, 0, 0.3312], ["S", "2d", "1/3", "2/3", 0.0756], ["S", "2d", "1/3", "2/3", 0.414], ["S", "2d", "1/3", "2/3", 0.7516]], "relaxed_in": "r²SCAN+rVV10", "starting_structure": "a calculated one, made by putting other elements into a structure from the Materials Project or the Crystallography Open Database and relaxing it with the learned potential PET-OMat"}, "ground_state": {"method": "r²SCAN+rVV10", "program": "dft", "energy_above_hull_meV_per_atom": 1, "magnetic_order": "ferromagnetic", "kind_of_order_is_decided_in_this_method": false}, "notes_on_the_results": {"notes": ["In r²SCAN+rVV10 the gap is under 0.3 eV, so the crystal was relaxed again in r²SCAN+U+rVV10, with a U of 1.7 eV on Mn and 1.4 eV on Ti. These results are for that crystal, and the structure that is given is the one from which it began. The new cell is 2.3% larger, and its gap on the k-mesh is 0.32 eV.", "Of the 29.7 that the ions add to the mean permittivity, 28.5 comes from the vibration at 166 cm⁻¹ (kinetic energy 56% Ti and 44% S). The polar vibrations' mean frequency, weighted by what each adds and taken over inverse squares, is 169 cm⁻¹.", "The lowest optical vibration's kinetic energy is 53% S, 31% Mn and 16% Ti, and the highest one's 56% Ti and 44% S.", "Where the gap without exact exchange is narrow or closed, as it is here, HSE06's electronic permittivity can be far off.", "The structure's symmetry forbids piezoelectricity.", "A comparison in PBEsol, with a U of 3.9 eV on Mn, without dispersion forces, on the crystal relaxed again, gave no result. In PBEsol+U the crystal has no gap, so it screens a steady field completely. That relaxation, and any run in PBEsol with phonons or Berry phases, count in this record's times, but not in its values.", "The remaining notes are on the crystal's structure and ground state.", "The magnetic order is undecided, since the lowest states are too close to rank with confidence.", "Calculated moments can open a gap as narrow as this crystal's in one that is really a metal, as r²SCAN's do in TaSe₂, though a real gap may also be wider."]}, "run_times": {"this_property": ["r²SCAN+U+rVV10 single point, 13 runs (9 atoms, spin-polarised): from 9 s (36 k-points, light settings) to 21 s (98 k-points) on 4 vCPUs (AMD EPYC), summing to 3.1 min.", "r²SCAN+U+rVV10 search for the lowest filling of the orbitals, 2 runs (9 atoms, 25 k-points, spin-polarised, light settings): 9 to 10 s each on 4 vCPUs (AMD EPYC).", "r²SCAN+U+rVV10 relaxation, 2 runs (9 atoms, spin-polarised): 10 s (288 k-points, 2 steps) and 15 s (144 k-points, 7 steps) on 16 vCPUs (AMD EPYC).", "r²SCAN+U+rVV10 single point with band energies, 2 runs (9 atoms, 288 k-points, spin-polarised): 10 s (bands at 38 k-points) and 16 s (bands at 102 k-points) on 16 vCPUs (AMD EPYC).", "r²SCAN+U+rVV10 finite-difference Γ-point phonons with their ground state (9 atoms, 288 k-points, spin-polarised): 90 s on 16 vCPUs (AMD EPYC).", "r²SCAN+U+rVV10 single point with Berry-phase polarisation, 10 runs (9 atoms, 363 k-points, spin-polarised): 10 to 24 s each on 16 vCPUs (AMD EPYC), summing to 3.2 min.", "HSE06 single point (9 atoms, 98 k-points, spin-polarised): 91 s on 16 vCPUs (AMD EPYC).", "HSE06 DFPT permittivity and Born charges with their ground state (9 atoms, 98 k-points, 1,024-point k-mesh for the field's response in a reduced basis, 4,056-point k-mesh for the sum of the electric susceptibility, 16-point k-mesh for the exact exchange in that response, spin-polarised): 29 min on 32 vCPUs (AMD EPYC).", "PBEsol+U single point, 12 runs (9 atoms, spin-polarised): from 7 s (36 k-points, light settings) to 17 s (98 k-points) on 4 vCPUs (AMD EPYC), summing to 2.2 min.", "PBEsol+U search for the lowest filling of the orbitals, 2 runs (9 atoms, 25 k-points, spin-polarised, light settings): 4 to 46 s each on 4 vCPUs (AMD EPYC).", "PBEsol+U relaxation, 2 runs (9 atoms, spin-polarised): 14 s (576 k-points, 4 steps) and 16 s (288 k-points, 8 steps) on 16 vCPUs (AMD EPYC).", "PBEsol+U single point with band energies, 2 runs (9 atoms, 576 k-points, spin-polarised): 13 s (bands at 168 k-points) and 32 s (bands at 438 k-points) on 16 vCPUs (AMD EPYC).", "PBEsol+U single point with band energies (9 atoms, 576 k-points, bands at 27 k-points, spin-polarised): 20 s on 4 vCPUs (AMD EPYC).", "Together these used 18 vCPU-hours."]}}